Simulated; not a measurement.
{"formula": "HfNbC2", "space_group": "R-3m", "property": "surface energy and work function", "of": {"face": "(1 0 -1 1)", "termination": "half a plane of Hf, with C at 0.68 Å beneath it as cut"}, "method": {"name": "r²SCAN on a slab", "program": "dft", "known_error": "In our r²SCAN tests, work functions were 0.2 eV too low on average and up to 0.7 (37 faces of 16 crystals), and five elements' mean surface energies within 21% of measurement; compounds' are untested."}, "notes": ["The surface stress is rough: in our test on one face of a metal, it went from 0.8 to 1.9 N/m with the mesh and the thickness.", "The cut leaves half of one plane on each side, and a face that ends in a whole plane can have very different values.", "The slab is bare and stoichiometric. A learned potential (PET-OMat) chose its cut and starting positions, from which r²SCAN relaxed it. A reconstruction may have been missed, and no other thickness was tried.", "The values leave out spin–orbit coupling."], "structure": {"cell": {"a": 3.218, "c": 15.81}, "sites": [["Hf", "3a", 0, 0, 0], ["Nb", "3b", 0, 0, 0.5], ["C", "6c", 0, 0, 0.2477]], "relaxed_in": "r²SCAN", "starting_structure": "a calculated one from the Materials Project", "slab": {"atoms": 48, "thickness_A": 16.5, "surface_cell": {"a": 5.59, "b": 6.44, "gamma": 73.3}}}, "values": {"surface_energy_J_per_m2": 3.06, "work_function_eV": 2.45, "tensile_surface_stress_averaged_over_directions_N_per_m": 0.6, "outer_atoms_move_out_from_slab_middle_A": {"Hf": -0.12}}, "ground_state": {"method": "r²SCAN", "program": "dft", "energy_above_hull_meV_per_atom": 0, "magnetic_order": "none"}, "notes_on_the_results": {"notes": ["The cut breaks 17.4 Hf–C (2.30 Å), 17.4 Hf–Hf (3.22 Å), 17.4 Hf–Nb (3.22 Å), 11.6 Nb–C (2.26 Å) and 11.6 Nb–Nb (3.22 Å) bonds per nm², for the two new faces together.", "Another cut of this face gives 3.34 J/m², as the mean of its two sides.", "Another cut of this face gives 3.0 J/m²."]}, "run_times": {"this_property": ["The learned potential PET-OMat, first guess at the structure, which DFT may not use (4 atoms): 9 s on 4 vCPUs (Intel Xeon).", "The learned potential PET-OMat, screening and relaxations of candidate slabs, 3 runs (at most 112 atoms): from 29 s (1 face) to 81 s (13 faces) on 16 vCPUs, summing to 2.3 min.", "r²SCAN relaxation in a fixed cell (28 atoms, 72 k-points, cell with vacuum, 6 steps): 54 s on 4 vCPUs (AMD EPYC 9R05).", "r²SCAN single point, 2 runs: 52 s (4 atoms, 4,437 k-points) and 84 s (28 atoms, 153 k-points, cell with vacuum) on 4 vCPUs (Intel Xeon 6975P-C).", "r²SCAN relaxation in a fixed cell, 5 runs (cell with vacuum): from 26 s (24 atoms, 84 k-points, 4 steps) to 93 s (48 atoms, 42 k-points, 6 steps) on 16 vCPUs (AMD EPYC), summing to 4.6 min.", "r²SCAN single point, 7 runs: from 25 s (8 atoms, 2,160 k-points) to 94 s (48 atoms, 90 k-points, cell with vacuum) on 16 vCPUs (AMD EPYC), summing to 6.0 min.", "r²SCAN single point (4 atoms, 4,080 k-points): 65 s on 4 vCPUs (AMD EPYC).", "Together these used 3.7 vCPU-hours.", "These runs were for 6 cuts of its faces together."]}}